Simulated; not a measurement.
{"formula": "K2TlAuCl6", "space_group": "P-1", "property": "refractive index and optical absorption", "method": {"name": "r²SCAN+rVV10 by independent particles, moved to HSE06's gap, without excitons, local fields, phonons or spin–orbit coupling", "program": "dft", "known_error": "In our tests on 54 crystals with direct gaps over 1.2 eV, it missed the refractive index measured below the gap by 3% on average, while Abbe numbers were about a quarter too high, and absorption near the edge was often only half the measured."}, "notes": ["If p, d or f levels of Tl and Au form a band edge, spin–orbit coupling mixes them, which can shrink the spread between polarisations.", "The onsets share the error of HSE06's gap. In our tests on 150 semiconductors to which it gave 1 to 4 eV, HSE06 missed the measured gap by 0.3 eV on average, and was up to about 1 eV too narrow in ionic ones.", "In our tests on five halides of Tl or Pb, HSE06's gap with the coupling was 0.4 to 1.0 eV narrower than the measured one.", "Coordinates of k are in the reciprocal axes of the conventional cell."], "caution": "Some of these results are doubtful; see the notes after them.", "structure": {"cell": {"a": 6.822, "b": 6.888, "c": 7.628, "alpha": 96.4, "beta": 112.96, "gamma": 115.6}, "sites": [["K", "2i", 0.4861, 0.72, 0.2296], ["Tl", "1a", 0, 0, 0], ["Au", "1g", 0, 0.5, 0.5], ["Cl", "2i", 0.0292, 0.2979, 0.8245], ["Cl", "2i", 0.1392, 0.295, 0.3728], ["Cl", "2i", 0.4721, 0.1813, 0.1655]], "relaxed_in": "r²SCAN+rVV10", "starting_structure": "a calculated one from the Alexandria database"}, "values": {"refractive_index_at_long_wavelengths": 2.2, "electronic_permittivity": 4.82, "refractive_index_at_589_nm": 2.84, "refractive_index_at_589_nm_by_polarisation": {"nearly perpendicular to the ab plane": 2.39, "at 29° from a": 2.29, "at 54° from b": 3.79}, "birefringence_at_long_wavelengths": 0.504, "birefringence_at_589_nm": 1.5, "abbe_number": null, "onset_of_direct_absorption_at_1_per_μm_eV": 1.81, "onset_above_band_gap_eV": 0.53, "onset_of_direct_absorption_at_10_per_μm_eV": 1.85, "direct_absorption_at_589_nm_per_μm": 22, "efficiency_of_an_ideal_solar_cell_0.5_μm_thick_by_direct_absorption_percent": 17.3}, "ground_state": {"method": "r²SCAN+rVV10", "program": "dft", "energy_above_hull_meV_per_atom": 63, "magnetic_order": "none"}, "notes_on_the_results": {"notes": ["Every transition is moved up by 0.62 eV, which makes the least direct gap 1.81 eV, as in HSE06. The band gap in HSE06 is 1.28 eV, and without phonons nothing is absorbed between the two.", "The transition across r²SCAN+rVV10's least direct gap, at a point near k = (0.3, −0.3, 0.13), is allowed: its Kane energy 2|p|²/m is 1.93 eV, as a mean over polarisations.", "Some polarisation reaches 1 per μm at 1.81 eV, and at 2.05 eV all of them do, a spread of 0.25 eV. The first polarisation lies at 45° from c and the last at 42° from a, 88° apart.", "Up to 9 eV, the mean ε₂, smoothed by 0.1 eV, has peaks of 6.3 at 2.2 eV, 2.6 at 6.0 eV, 2.8 at 7.0 eV and 2.9 at 8.1 eV.", "Light of 589 nm lies above the direct gap, so the index there is the real part of a complex one, which we haven't tested and which can change fast with the wavelength. The mean index doesn't rise from 656 nm to 486, where it is 3.07 and 1.60, so it has no Abbe number.", "Sunlight (AM1.5G) offers 36.3 mA/cm² above the band gap of 1.28 eV, of which a film 500 nm thick on a mirror, with no reflection at its front, absorbs 19.4 by direct transitions. With only the radiative loss of a perfect absorber with that gap, a film's efficiency would be 17.3%. With so indirect a gap a real film also absorbs with a phonon's help, as silicon does, and could be far more efficient.", "Spin–orbit coupling, which is left out, narrows the least direct gap by 0.11 eV, and may move the onsets by as much.", "The remaining notes are on the crystal's structure and ground state.", "In our tests on compounds of Rh, Ir, Pd, Pt or Au with oxygen or a halogen, so narrow a gap in r²SCAN+rVV10 was typically 45 to 65% narrower than HSE06's, which may itself be too wide."]}, "run_times": {"this_property": ["HSE06 single point with band energies (10 atoms, 4×4×4 k-mesh, bands at 2 k-points): 31 s on 32 vCPUs (Intel Xeon).", "r²SCAN+rVV10 single point with independent-particle optics (10 atoms, 5×5×5 k-mesh, 97 bands, k·p interpolation between the k-points): 27 s on 16 vCPUs (Intel Xeon).", "r²SCAN+rVV10 single point with independent-particle optics (10 atoms, 5×5×5 k-mesh, 1 k-point for the optics, 16 empty bands): 22 s on 16 vCPUs (Intel Xeon).", "Together these used 30 vCPU-minutes."]}}